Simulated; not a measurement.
{"formula": "CsPb2Cl5", "space_group": "I4/mcm", "property": "Seebeck coefficient against doping and temperature", "of": {"carriers": "holes"}, "method": {"name": "Boltzmann equation at a constant relaxation time, on r²SCAN's bands with spin–orbit coupling and without rVV10", "program": "The DFT code and BoltzTraP2 26.3.1", "known_error": "In our only tests with gaps over 1 eV in r²SCAN, on three oxides and TiCoSb, whose gaps reach 2.2 eV, it fell short of all 14 measured coefficients, typically by a third."}, "notes": ["BoltzTraP2 interpolated the bands from 108 k-points that symmetry leaves distinct, and misses further points near the edges by about 2 meV.", "Each mass is that of one parabolic band with as many holes and the same conductivity or Seebeck coefficient.", "The values without an axis are for grains of all orientations side by side.", "While one sign of carrier conducts, the coefficient depends on how the relaxation time changes with energy, and not on its length. The second set of values has scattering in proportion to the density of states, which in doped crystals missed measurements by more, nearly always falling short, and sometimes had the wrong sign.", "Doping only moves the Fermi level in the static crystal's bands, which is crude at 10²¹ per cm³. Phonon drag and polarons are left out, and whether the crystal can be so doped or so heated isn't calculated.", "The remaining notes are on the crystal's structure and ground state.", "Without spin–orbit coupling, the gap in r²SCAN+rVV10 of a halide of Tl or Pb is typically about 10% too narrow.", "With spin–orbit coupling a gap in r²SCAN+rVV10 is usually too narrow, so it needn't be nearer the real one than the gap without."], "caution": "Some of these results are doubtful; see the notes after them.", "structure": {"cell": {"a": 8.083, "c": 14.506}, "sites": [["Cs", "4a", 0, 0, 0.25], ["Pb", "8h", 0.1651, 0.6651, 0], ["Cl", "4c", 0, 0, 0], ["Cl", "16l", 0.1537, 0.6537, 0.3725]], "relaxed_in": "r²SCAN+rVV10", "starting_structure": "a measured one from the Crystallography Open Database"}, "values": {"net_doping_per_cm3": [1e+18, 1e+19, 1e+20, 1e+21], "seebeck_coefficient_microvolt_per_K": {"300 K": [758, 559, 361, 166], "600 K": [796, 598, 399, 196], "900 K": [808, 610, 411, 208]}, "seebeck_coefficient_with_scattering_by_density_of_states_microvolt_per_K": {"300 K": [751, 553, 357, 178], "600 K": [813, 614, 416, 216], "900 K": [826, 628, 429, 226]}, "seebeck_coefficient_by_axis_microvolt_per_K": {"a": {"300 K": [764, 566, 368, 171], "600 K": [800, 602, 403, 200], "900 K": [811, 612, 413, 210]}, "c": {"300 K": [719, 520, 322, 126], "600 K": [764, 566, 367, 166], "900 K": [786, 587, 389, 187]}}, "conductivity_over_relaxation_time_1e18_per_ohm_m_s": {"300 K": [0.0091, 0.091, 0.91, 8.7], "600 K": [0.008, 0.08, 0.8, 7.7], "900 K": [0.007, 0.07, 0.69, 6.7]}, "conductivity_over_relaxation_time_by_axis_1e18_per_ohm_m_s": {"a": {"300 K": [0.012, 0.12, 1.2, 11], "600 K": [0.011, 0.11, 1.1, 10], "900 K": [0.0095, 0.095, 0.95, 9.1]}, "c": {"300 K": [0.0039, 0.038, 0.38, 3.1], "600 K": [0.0025, 0.025, 0.25, 2.2], "900 K": [0.0019, 0.019, 0.19, 1.7]}}, "fermi_level_below_the_valence_band_top_eV": {"300 K": [-0.17, -0.11, -0.05, 0.02], "600 K": [-0.39, -0.27, -0.15, -0.01], "900 K": [-0.61, -0.43, -0.25, -0.06]}, "conductivity_mass_in_electron_masses": {"300 K": [3.1, 3.1, 3.1, 3.2], "600 K": [3.5, 3.5, 3.5, 3.7], "900 K": [4.0, 4.0, 4.1, 4.2]}, "seebeck_mass_in_electron_masses": {"300 K": [7.7, 7.7, 7.7, 7.1], "600 K": [5.2, 5.2, 5.2, 4.7], "900 K": [3.8, 3.8, 3.8, 3.4]}, "highest_power_factor_over_relaxation_time_1e10_W_per_m_K2_s": {"300 K": 24, "600 K": 30, "900 K": 29}, "doping_at_that_power_factor_per_cm3": {"300 K": 9e+20, "600 K": 1e+21, "900 K": 1e+21}, "seebeck_coefficient_at_that_power_factor_microvolt_per_K": {"300 K": 172, "600 K": 196, "900 K": 208}, "gap_of_these_bands_eV": 3.48}, "ground_state": {"method": "r²SCAN+rVV10", "program": "dft", "energy_above_hull_meV_per_atom": 0, "magnetic_order": "none"}, "notes_on_the_results": {"notes": ["The bands have a gap of 3.48 eV, against a gap of 4.24 eV without spin–orbit coupling.", "Within 0.3 eV of their top, the valence bands have maxima at a point near k = (0.27, 0.27, 1) (one valley), at the zone-boundary point k = (0.5, 0.5, 0.5) (2 valleys, 0.27 eV lower) and at the zone-boundary point k = (0, 0, 1) (one valley, 0.29 eV lower). Here k is in the reciprocal axes of the conventional cell. Valleys with a barrier of under 15 meV between them count as one.", "The highest power factor is sought among the dopings of 10¹⁷ to 10²¹ per cm³ that give the coefficient the carriers' own sign, and leave the Fermi level within 0.5 eV of the gap. At 600 and 900 K it is still rising at one of those limits."]}, "run_times": {"this_property": ["r²SCAN single point, 2 runs (16 atoms): 12 s (3×3×3 k-mesh) and 17 s (5×5×5 k-mesh) on 4 vCPUs (AMD EPYC).", "r²SCAN single point with band energies, 2 runs (16 atoms, 3×3×3 k-mesh): 8 s (bands at 37 k-points) and 11 s (bands at 42 k-points) on 16 vCPUs (AMD EPYC).", "r²SCAN single point with band energies (16 atoms, 3×3×3 k-mesh, bands at 25 k-points): 19 s on 4 vCPUs (AMD EPYC).", "r²SCAN+SOC single point with band energies, 3 runs (16 atoms, 3×3×3 k-mesh): from 21 s (bands at 18 k-points) to 2.2 min (bands at 110 k-points) on 16 vCPUs (Intel Xeon), summing to 3.1 min.", "BoltzTraP2, band interpolation and Boltzmann transport (16 atoms, 20 bands, 108 irreducible k-points): 3 s on 4 vCPUs (AMD EPYC).", "BoltzTraP2, band interpolation and search for valleys (16 atoms, 20 bands, 108 irreducible k-points): 2 s on 4 vCPUs (AMD EPYC).", "Together these used 58 vCPU-minutes."]}}